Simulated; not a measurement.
{"formula": "Zr3Ru2Cu", "space_group": "P4/mmm", "property": "electric field gradients and quadrupole couplings", "method": {"name": "r²SCAN", "program": "dft", "known_error": "In our tests on 74 crystals, 83 quadrupole couplings of various elements lay typically 10% from the measured ones, and within 25% four times in five, though small ones can be far off."}, "notes": ["The gradients are for atoms at rest. Vzz is the tensor's principal value of largest size. A coupling is the size of eQVzz/h, for the isotope's tabulated quadrupole moment Q (Stone, IAEA, INDC(NDS)-0833, 2021). A site's number counts its element's sites in the structure's order."], "caution": "Some of these results are doubtful; see the notes after them.", "values": {"sites": {"Zr1": {"Vzz_1e21_V_per_m2": -0.55, "asymmetry": 0.0, "isotope": "91Zr", "quadrupole_coupling_size_MHz": 2.35, "highest_NQR_line_MHz": 0.704}, "Zr2": {"Vzz_1e21_V_per_m2": -0.82, "asymmetry": 0.0, "isotope": "91Zr", "quadrupole_coupling_size_MHz": 3.5, "highest_NQR_line_MHz": 1.05}, "Ru": {"Vzz_1e21_V_per_m2": -0.14, "asymmetry": 0.0, "isotope": "101Ru", "quadrupole_coupling_size_MHz": 1.56, "highest_NQR_line_MHz": 0.469}, "Cu": {"Vzz_1e21_V_per_m2": 1.05, "asymmetry": 0.0, "Vzz_axis": "along c", "isotope": "63Cu", "quadrupole_coupling_size_MHz": 5.57, "highest_NQR_line_MHz": 2.78}}}, "structure": {"cell": {"a": 3.244, "c": 9.87}, "sites": [["Zr", "1a", 0, 0, 0], ["Zr", "2g", 0, 0, 0.3319], ["Ru", "2h", 0.5, 0.5, 0.1668], ["Cu", "1d", 0.5, 0.5, 0.5]], "relaxed_in": "r²SCAN", "starting_structure": "a calculated one from the Alexandria database"}, "ground_state": {"method": "r²SCAN", "program": "dft", "energy_above_hull_meV_per_atom": 26, "magnetic_order": "none"}, "notes_on_the_results": {"notes": ["By Löwdin's projections, Cu's d orbitals hold 9.66 electrons, and dxy + dx²−y² − (dxz + dyz)/2 − dz² is −0.02, with z along the axis of Vzz. These counts move charge from anions to cations, so they compare only between sites with like neighbours, and to about 0.03 electron. A positive imbalance makes Vzz more positive, but uneven p orbitals, which aren't counted, often outweigh it.", "At Zr1, Zr2 and Ru, a coarser mesh of k-points may change the gradient by up to a quarter, or by 0.04 × 10²¹ V/m² where it is small."]}, "run_times": {"this_property": ["r²SCAN single point with electric field gradients (6 atoms, 3,888 k-points): 12 s on 16 vCPUs (AMD EPYC).", "r²SCAN single point with electric field gradients (6 atoms, 1,800 k-points): 12 s on 4 vCPUs (AMD EPYC).", "r²SCAN single point (6 atoms, 864 k-points): 16 s on 4 vCPUs (AMD EPYC).", "Together these used 5.1 vCPU-minutes."]}}